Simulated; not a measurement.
{"formula": "CaSn2Bi", "space_group": "P4/mmm", "property": "plasma frequency and Fermi velocity", "method": {"name": "r²SCAN+rVV10", "program": "The DFT code and BoltzTraP2 26.3.1", "known_error": "In our tests on 28 metals, its plasma frequencies missed the measured ones by 13% in the median and were mostly too high, most of all in the magnets Fe and FeSn, at 1.7 and 2.6 times the measured."}, "notes": ["BoltzTraP2 interpolated the bands from 1144 irreducible k-points. The sums over the Fermi surface are at 300 K, without spin–orbit coupling. The plasma frequency is Drude's, unscreened. All electrons are taken to have one mean free path λ, which isn't calculated. Correlations that make electrons heavier are left out."], "values": {"plasma_frequency_eV": 7.29, "rms_fermi_velocity_1e5_m_per_s": 10.3, "resistivity_times_mean_free_path_1e-16_ohm_m2": 10.3, "lowest_plasma_frequency_eV": 6.7, "highest_plasma_frequency_eV": 8.35, "resistivity_times_mean_free_path_along_best_axis_1e-16_ohm_m2": 8.29, "resistivity_times_mean_free_path_along_worst_axis_1e-16_ohm_m2": 11.7}, "structure": {"cell": {"a": 4.678, "c": 5.066}, "sites": [["Ca", "1a", 0, 0, 0], ["Sn", "2e", 0, 0.5, 0.5], ["Bi", "1c", 0.5, 0.5, 0]], "relaxed_in": "r²SCAN+rVV10", "starting_structure": "a calculated one from the Alexandria database"}, "ground_state": {"method": "r²SCAN+rVV10", "program": "dft", "energy_above_hull_meV_per_atom": 74, "magnetic_order": "none"}, "notes_on_the_results": {"notes": ["The plasma frequency is 6.70 eV in the ab plane and 8.35 along c, with a root mean square of 7.29. On their own k-mesh, these sums have 0.53 states per eV and atom at the Fermi level.", "The resistivity times λ is 11.7 × 10⁻¹⁶ Ω m² in the ab plane and 8.29 along c, with a harmonic mean of 10.3."]}, "run_times": {"this_property": ["r²SCAN+rVV10 single point with band energies, 5 runs (4 atoms, 392 k-points): from 10 s (bands at 75 k-points) to 19 s (bands at 320 k-points) on 4 vCPUs, summing to 71 s.", "r²SCAN+rVV10 single point with band energies, 2 runs (4 atoms, 392 k-points): 8 s (bands at 448 k-points) and 10 s (bands at 1,144 k-points) on 16 vCPUs (AMD EPYC).", "BoltzTraP2, band interpolation and Boltzmann transport, 4 runs (4 atoms, 4 bands): from 11 s (75 irreducible k-points) to 21 s (1,144 irreducible k-points) on 4 vCPUs (AMD EPYC), summing to 56 s.", "Together these used 13 vCPU-minutes."]}}